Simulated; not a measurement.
{"material": "amorphous SiO₂/largely crystalline HfO₂ with an oxide layer of 75% Ba and 25% Sr", "family": "dipole layers between amorphous silica and largely crystalline hafnia", "design": {"dopant": "Sr", "codopant": "Ba", "share": 75}, "added_cations_1e14_per_cm2": {"Ba": 5.44, "Sr": 1.81}, "method": "Learned potentials made this structure. NEP89 quenched the two films, and PET-MAD relaxed them, and then, with every mass set to 25 u, melted the middle of the stack at 5000 K, held it at 3200 K for 4.5 ps, cooled it to 1400 K in 9 ps and then to 100 K, and relaxed it. r²SCAN at 500 eV (PAW, Γ point, dipole correction) then relaxed it for up to 12 steps, towards 0.12 eV/Å. Atoms tagged 0 stayed where the potentials put them, and those tagged 2 moved as one body. The undoped stacks' and crystalline oxides' values were calculated beforehand in the DFT code, with the same PAW files. A threshold shift is the vacuum step of a blank, which is the same stack with a layer of HfO₂, less this stack's.", "check_against_measurements": "This method missed its check: for six elements, differences between mean shifts were 0.32 V off, where 0.25 was allowed and predicting no change gives 0.44. That supports a large change's direction, and not its size. The other quantities are unchecked. No measured shift was compared for Ba. Measured with Sr alone, in other stacks: the most negative of five caps of unknown dose (Kirsch et al., Applied Physics Letters, 2008), whose shifts were 0.25 to 0.6 V in size (Sivasubramani et al., VLSI Symposium 2007).", "limits": "There is no silicon channel, gate metal or fixed charge, and the layer was put at the interface by hand. The potentials have no explicit long-range electrostatics. PET-MAD's energies favour large dipoles more than r²SCAN's do, so it probably exaggerates differences between layers. The slab's free faces can set its gap. The melt's height is fixed by an assumed volume for each oxide, which the added thickness mostly repeats.", "note": "This is one small glass. Its step scatters from glass to glass by 0.6 to 1.2 V, depending on the layer, so only the mean of many is a prediction. A state's shares are as the DFT code divides it among the atoms, and another division would give other shares.", "zero_of_the_shifts": "The blank only adds HfO₂ to HfO₂, which should shift nothing, yet its vacuum step lies 0.26 ± 0.05 V from that of the stack with no layer, for an unknown cause. So the zero of these shifts is unsure by about that much, and those from the blank were mostly more negative than the measured ones.", "threshold_shift_of_all_cells_V": {"mean": -1.369, "standard_error": 0.078, "cells": 128, "mean_from_the_stack_with_no_layer": -1.104}, "r2SCAN": {"vacuum_step_hafnia_less_silica_eV": -0.48, "slab_gap_eV": 3.835, "highest_filled_state_shares": {"Si": 0.01, "O": 0.94, "Hf": 0.04, "Sr": 0.0, "Ba": 0.02}, "lowest_empty_state_shares": {"Si": 0.13, "O": 0.64, "Hf": 0.08, "Sr": 0.05, "Ba": 0.1}, "threshold_shift_V": -1.315, "largest_force_left_eV_per_angstrom": 0.954, "dopants": {"Ba": {"effective_coordination_number": 5.06, "oxygen_bond_angstrom": 2.668, "share_of_its_oxygens_on_Si": 0.52, "share_of_its_oxygens_on_Hf": 0.56}, "Sr": {"effective_coordination_number": 5.13, "oxygen_bond_angstrom": 2.519, "share_of_its_oxygens_on_Si": 0.0, "share_of_its_oxygens_on_Hf": 1.0}}, "Si_O_Si_bridges": 44, "oxygens_on_one_Si": 8, "O_O_bonds": 0}, "structure_from_the_learned_potentials": {"cell_angstrom": [10.5, 10.5, 29.0], "elements": "Si O O Si O O Si O O O O O O O O O O O Si Si O Si O O O O Si Si O O Si O O Si Si O Si O Si Si O O O O Si Si O O O O O O O Si Si O O O Si Si Si O O Si O O O Si O O O Si O O O O Hf O O O O Hf O O O O Hf O O O O O O Hf O Hf O O Hf O O O O Hf Hf Hf Hf Hf O Hf Hf Hf Hf O Hf Hf Hf O Hf O O O O Hf O Hf O O O O O O O O O O Hf O O Hf O Hf O O O Sr O O O Ba Ba O Ba Ba O O Ba Sr O Ba", "tags": "0010011010001101100100001001101110110010011110000110110111001001011101011112112111121122221212222122122211212111212211221112211122121222112221121111111111111111", "positions_angstrom": [[9.808, 4.388, 5.805], [6.827, 3.411, 7.599], [8.52, 5.89, 14.073], [0.954, 9.727, 6.252], [6.502, 7.398, 5.256], [4.99, 6.679, 9.624], [2.957, 4.439, 8.968], [2.878, 5.903, 8.161], [8.372, 7.707, 9.58], [0.759, 0.532, 5.266], [5.803, 4.938, 5.808], [9.678, 7.114, 7.26], [5.011, 5.714, 12.192], [4.367, 10.295, 11.006], [9.866, 4.404, 7.42], [3.294, 8.454, 9.149], [8.224, 9.626, 11.463], [4.779, 7.23, 7.093], [6.358, 0.833, 6.24], [8.071, 8.045, 11.11], [8.28, 4.0, 5.41], [10.03, 7.358, 5.697], [0.396, 3.266, 5.312], [7.738, 0.859, 7.139], [5.963, 4.265, 10.294], [0.888, 8.255, 5.571], [6.811, 3.658, 6.002], [9.274, 7.266, 13.604], [1.818, 9.41, 11.213], [4.859, 0.7, 6.956], [10.48, 4.285, 8.943], [3.89, 7.882, 11.66], [4.613, 3.179, 12.614], [3.263, 0.778, 7.391], [5.8, 3.418, 8.894], [3.307, 4.495, 10.612], [3.914, 7.117, 8.436], [10.159, 9.804, 7.274], [7.884, 0.332, 10.424], [6.037, 6.415, 6.451], [4.265, 3.652, 8.418], [9.237, 3.868, 12.505], [5.708, 1.979, 9.61], [1.554, 3.684, 8.797], [5.174, 6.984, 11.203], [0.844, 1.93, 6.117], [7.196, 6.24, 7.61], [6.655, 10.052, 5.259], [10.175, 5.834, 5.13], [0.031, 1.671, 12.012], [0.086, 5.686, 9.647], [2.39, 1.992, 6.68], [0.348, 7.196, 13.985], [5.046, 0.542, 9.711], [7.415, 8.677, 5.653], [6.562, 7.689, 11.544], [9.66, 3.231, 9.921], [3.549, 0.755, 8.985], [9.21, 0.554, 7.786], [8.287, 7.394, 8.028], [9.411, 2.621, 11.432], [6.299, 2.237, 5.396], [8.869, 8.301, 5.009], [3.25, 9.082, 10.701], [10.222, 1.77, 7.317], [7.071, 3.686, 13.842], [6.498, 10.26, 9.697], [4.767, 4.269, 11.461], [7.6, 8.695, 7.296], [9.065, 0.384, 9.352], [2.43, 9.941, 6.92], [8.565, 4.252, 13.948], [4.133, 0.13, 18.071], [4.942, 1.565, 15.269], [6.261, 5.244, 20.361], [6.165, 9.052, 23.98], [5.387, 3.41, 14.839], [9.513, 8.867, 16.802], [2.666, 9.055, 23.982], [9.67, 5.838, 20.261], [7.606, 5.887, 18.08], [8.823, 2.509, 16.859], [0.973, 0.253, 18.15], [4.411, 6.65, 21.977], [8.173, 3.214, 18.839], [2.652, 0.106, 14.376], [4.409, 2.652, 23.554], [9.663, 6.614, 23.938], [0.913, 9.374, 22.168], [2.663, 3.8, 23.991], [4.618, 5.172, 18.217], [6.16, 1.359, 23.924], [8.804, 1.114, 15.546], [2.663, 10.489, 22.448], [0.905, 1.404, 21.968], [6.165, 10.49, 22.451], [4.409, 1.399, 21.968], [8.531, 8.558, 14.125], [9.664, 10.494, 22.454], [9.665, 9.057, 23.986], [1.165, 5.839, 17.94], [4.414, 9.372, 22.162], [7.913, 1.403, 21.972], [4.415, 7.906, 23.558], [1.061, 6.511, 19.759], [7.668, 1.562, 19.841], [0.91, 2.652, 23.558], [6.431, 4.265, 18.335], [6.158, 3.8, 23.981], [0.933, 1.674, 19.539], [7.763, 6.746, 19.879], [9.652, 9.684, 18.502], [7.916, 7.906, 23.559], [8.077, 0.652, 18.11], [6.161, 5.24, 22.457], [2.662, 5.241, 22.464], [4.315, 1.291, 19.797], [9.644, 0.673, 20.226], [0.914, 7.908, 23.563], [9.661, 1.361, 23.929], [3.036, 7.661, 19.395], [2.603, 0.096, 20.299], [4.0, 4.656, 15.384], [9.663, 5.244, 22.465], [7.916, 6.652, 21.976], [3.869, 10.447, 15.869], [5.882, 7.667, 19.563], [6.128, 0.222, 20.286], [7.914, 4.126, 22.171], [7.917, 9.375, 22.166], [5.772, 2.588, 19.379], [2.663, 6.613, 23.934], [2.601, 8.926, 16.637], [2.659, 1.358, 23.919], [0.912, 4.127, 22.176], [6.166, 6.61, 23.929], [2.414, 9.325, 18.584], [2.755, 2.516, 19.334], [4.408, 4.123, 22.166], [7.911, 2.654, 23.558], [9.66, 3.803, 23.99], [4.452, 6.332, 19.845], [2.631, 5.335, 20.39], [0.909, 6.655, 21.98], [9.169, 7.226, 11.945], [2.575, 4.068, 17.49], [6.706, 3.4, 16.531], [7.966, 1.704, 11.297], [0.111, 2.66, 17.992], [0.201, 9.991, 14.886], [3.527, 7.118, 14.965], [9.316, 3.838, 15.349], [1.187, 6.712, 11.433], [7.07, 0.088, 14.009], [0.624, 8.434, 19.242], [8.332, 8.542, 19.381], [2.415, 1.432, 12.216], [6.376, 9.281, 17.956], [5.249, 9.153, 15.492], [9.646, 6.349, 16.603]]}, "structure_after_r2SCAN": {"cell_angstrom": [10.5, 10.5, 29.0], "elements": "Si O O Si O O Si O O O O O O O O O O O Si Si O Si O O O O Si Si O O Si O O Si Si O Si O Si Si O O O O Si Si O O O O O O O Si Si O O O Si Si Si O O Si O O O Si O O O Si O O O O Hf O O O O Hf O O O O Hf O O O O O O Hf O Hf O O Hf O O O O Hf Hf Hf Hf Hf O Hf Hf Hf Hf O Hf Hf Hf O Hf O O O O Hf O Hf O O O O O O O O O O Hf O O Hf O Hf O O O Sr O O O Ba Ba O Ba Ba O O Ba Sr O Ba", "tags": "0010011010001101100100001001101110110010011110000110110111001001011101011112112111121122221212222122122211212111212211221112211122121222112221121111111111111111", "positions_angstrom": [[9.808, 4.388, 5.805], [6.827, 3.411, 7.599], [8.273, 5.981, 13.771], [0.954, 9.727, 6.252], [6.502, 7.398, 5.256], [4.985, 6.638, 9.61], [2.925, 4.427, 8.914], [2.878, 5.903, 8.161], [8.38, 7.7, 9.567], [0.759, 0.532, 5.266], [5.803, 4.938, 5.808], [9.678, 7.114, 7.26], [4.884, 5.654, 12.139], [4.306, 10.341, 11.017], [9.866, 4.404, 7.42], [3.338, 8.47, 9.141], [8.107, 9.61, 11.439], [4.779, 7.23, 7.093], [6.358, 0.833, 6.24], [8.096, 8.025, 11.096], [8.28, 4.0, 5.41], [10.03, 7.358, 5.697], [0.396, 3.266, 5.312], [7.738, 0.859, 7.139], [5.924, 4.205, 10.294], [0.888, 8.255, 5.571], [6.811, 3.658, 6.002], [9.311, 7.209, 13.516], [1.803, 9.323, 11.179], [4.859, 0.7, 6.956], [10.465, 4.26, 8.956], [3.979, 7.921, 11.645], [4.346, 3.062, 12.414], [3.263, 0.778, 7.391], [5.79, 3.392, 8.88], [3.222, 4.494, 10.546], [3.914, 7.117, 8.436], [10.159, 9.804, 7.274], [7.772, 0.269, 10.353], [6.037, 6.415, 6.451], [4.265, 3.652, 8.418], [8.82, 3.825, 12.438], [5.694, 1.923, 9.503], [1.531, 3.649, 8.738], [5.186, 6.925, 11.194], [0.844, 1.93, 6.117], [7.196, 6.24, 7.61], [6.655, 10.052, 5.259], [10.175, 5.834, 5.13], [-0.296, 1.641, 12.082], [0.095, 5.628, 9.708], [2.39, 1.992, 6.68], [0.324, 6.898, 13.936], [4.994, 0.525, 9.705], [7.415, 8.677, 5.653], [6.63, 7.521, 11.542], [9.642, 3.187, 9.927], [3.497, 0.76, 8.983], [9.21, 0.554, 7.786], [8.287, 7.394, 8.028], [9.147, 2.601, 11.407], [6.299, 2.237, 5.396], [8.869, 8.301, 5.009], [3.264, 9.066, 10.709], [10.222, 1.77, 7.317], [6.526, 3.95, 13.679], [6.397, 10.169, 9.622], [4.669, 4.229, 11.387], [7.6, 8.695, 7.296], [9.018, 0.301, 9.338], [2.43, 9.941, 6.92], [8.061, 4.357, 13.782], [3.07, 0.449, 17.726], [4.614, 1.453, 15.061], [5.114, 5.468, 19.996], [5.026, 9.322, 23.639], [4.806, 3.35, 14.548], [8.036, 9.181, 16.508], [1.527, 9.325, 23.641], [8.568, 6.079, 19.871], [6.441, 6.194, 17.727], [7.884, 2.737, 16.648], [-0.161, 0.491, 17.806], [3.272, 6.919, 21.636], [7.091, 3.539, 18.662], [2.004, 0.692, 14.129], [3.27, 2.921, 23.213], [8.524, 6.883, 23.598], [-0.226, 9.644, 21.828], [1.524, 4.07, 23.65], [3.51, 5.396, 17.831], [5.022, 1.628, 23.584], [7.92, 1.384, 15.332], [1.524, 10.759, 22.107], [-0.234, 1.674, 21.628], [5.026, 10.76, 22.111], [3.27, 1.669, 21.627], [8.637, 8.507, 14.146], [8.525, 10.763, 22.114], [8.526, 9.327, 23.645], [0.139, 5.99, 17.545], [3.275, 9.642, 21.822], [6.774, 1.672, 21.631], [3.276, 8.175, 23.217], [-0.082, 6.704, 19.336], [6.56, 1.86, 19.533], [-0.228, 2.921, 23.218], [5.356, 4.505, 17.999], [5.019, 4.07, 23.64], [-0.135, 1.849, 19.316], [6.642, 6.99, 19.559], [8.529, 9.947, 18.166], [6.777, 8.176, 23.218], [7.021, 0.956, 17.835], [5.022, 5.51, 22.117], [1.523, 5.511, 22.123], [3.213, 1.57, 19.471], [8.529, 0.866, 19.924], [-0.225, 8.178, 23.223], [8.522, 1.631, 23.588], [2.105, 7.906, 18.675], [1.494, 0.306, 19.935], [3.282, 4.388, 15.135], [8.524, 5.513, 22.124], [6.777, 6.922, 21.636], [3.126, 10.675, 15.574], [4.795, 7.922, 19.366], [5.002, 0.499, 19.972], [6.775, 4.396, 21.83], [6.778, 9.644, 21.825], [4.655, 2.829, 18.975], [1.524, 6.882, 23.594], [1.577, 9.365, 16.195], [1.52, 1.628, 23.578], [-0.227, 4.397, 21.836], [5.027, 6.88, 23.588], [1.35, 9.606, 18.141], [1.645, 2.769, 19.048], [3.27, 4.393, 21.825], [6.772, 2.924, 23.218], [8.522, 4.072, 23.65], [3.338, 6.579, 19.475], [1.525, 5.702, 20.05], [-0.23, 6.924, 21.64], [9.31, 7.344, 11.875], [1.303, 3.996, 17.0], [5.958, 3.625, 16.286], [7.766, 1.692, 11.111], [-0.913, 2.928, 17.848], [-0.447, 10.634, 14.633], [2.616, 7.05, 15.548], [8.715, 4.015, 15.245], [1.323, 6.597, 11.522], [6.521, -0.432, 14.214], [-0.422, 8.606, 18.724], [7.298, 8.763, 19.116], [2.091, 1.491, 11.797], [5.306, 9.554, 17.797], [4.324, 9.158, 15.43], [8.502, 6.645, 16.333]]}, "run_times": ["melt and quench of 2 cells with the learned potential PET-MAD, 64 runs (160 atoms): 3,698 to 8,943 s each on 4 vCPUs (AMD EPYC, Intel Xeon).", "r²SCAN relaxation, 128 runs (160 atoms): 133 to 767 s each on 16 vCPUs (AMD EPYC, Intel Xeon).", "HSE06 single point, 4 runs (160 atoms): 456 to 1,087 s each on 16 vCPUs (AMD EPYC, Intel Xeon)."]}